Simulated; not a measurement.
{"formula": "Tl2S", "space_group": "R3", "property": "the band gap in LAK, TASK, mTASK or HLE17, semilocal stand-ins for a hybrid", "method": {"name": "a meta-GGA made for gaps, starting from the crystal as relaxed in r²SCAN+rVV10", "program": "VASP 6.6.1", "settings": {"functional": "TASK"}, "run_in": "TASK", "in_general": "Each meta-GGA is self-consistent on the ground state's structure and magnetic order, without spin–orbit coupling. Against measured gaps, our mean signed errors for s–p semiconductors and for insulators over 4.5 eV were: TASK +0.1 and −0.5 eV, mTASK +0.4 and +0.5, LAK −0.2 and −2.4, HLE17 −0.3 and −1.7, and r²SCAN −0.6 and −2.5. All were low for oxides with empty d shells, and TASK averaged −0.7 in oxides and fluorides. VASP gives the levels, and our own scripts find the band edges. Any check in GPAW calls Libxc through a wrapper of our own for LAK and HLE17, and makes some of its PAW files afresh.", "caveats": ["With Tl, Pb or Bi, TASK's gaps lay 0.9 eV over the measured ones on average in our 15 tests, partly for want of spin–orbit coupling."]}, "notes": ["With Tl, Pb or Bi, TASK's gaps lay 0.9 eV over the measured ones on average in our 15 tests, partly for want of spin–orbit coupling."], "structure": {"cell": {"a": 12.185, "c": 18.175}, "sites": [["Tl", "9b", 0.0758, 0.8754, 0], ["Tl", "9b", 0.0918, 0.5611, 0.9788], ["Tl", "9b", 0.0926, 0.5666, 0.3093], ["Tl", "9b", 0.197, 0.4231, 0.8488], ["Tl", "9b", 0.202, 0.0775, 0.8268], ["Tl", "9b", 0.2041, 0.0809, 0.4933], ["S", "3a", 0, 0, 0.1147], ["S", "3a", 0, 0, 0.3818], ["S", "3a", 0, 0, 0.7142], ["S", "9b", 0.0021, 0.6601, 0.1021], ["S", "9b", 0.0074, 0.3413, 0.7239]], "relaxed_in": "r²SCAN+rVV10", "starting_structure": "a measured one from the Crystallography Open Database"}, "values": {"band_gap_in_TASK_in_eV": 1.85, "excess_of_the_least_direct_gap_over_the_band_gap_in_TASK_in_eV": 0.2}, "notes_on_the_results": {"notes": ["Band gap in TASK, by VASP, on the structure that r²SCAN+rVV10 gave: 1.85 eV, indirect, from Γ to the zone-boundary point k = (0, 0.5, 1). The least direct gap is 2.05 eV, at a point near k = (0.1, 0.17, 0.41). Here k is in the reciprocal axes of the conventional cell.", "Band gap in r²SCAN+rVV10 itself, by our DFT code in the ground state: 1.16 eV, indirect, from Γ to a point near k = (0.15, 0.26, 0.78)."]}, "run_times": {"this_calculation": ["VASP, TASK ground state and band-edge search (27 atoms, 3×3×3 k-mesh): 58 min on 16 vCPUs (Intel Xeon)."]}}